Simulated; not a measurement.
{"material": "amorphous Zn₄₆In₃₁Al₂₃ oxide", "family": "amorphous oxide semiconductors", "design": {"base": "Zn", "second": "Al", "second_percent": 23, "third": "In", "third_percent": 31, "fourth": null, "fourth_percent": 0}, "nominal_atomic_percent": {"Al": 10.13, "In": 13.66, "O": 55.95, "Zn": 20.26}, "method": "One cell of this glass, which learned potentials quenched from the melt and DFT then relaxed. One cell's values scatter about the glass's. Springs kept the hot anions from pairing. So fast a quench leaves more disorder than a real glass has, and the composition may really crystallise or unmix. VASP then calculated the cells in r²SCAN+rVV10 at one k-point, without spin. A cell counts as relaxed if no force is over 0.15 eV/Å. A learned potential proposes how the ions follow a strain or a field, and directions in which it slides are pinned. That can leave one cell's modulus a fifth too high. The moduli are Voigt's averages, an upper bound. Neighbours are counted within 1.32 times the cation's usual distance to its three nearest anions, and their means are over the cations. The mean bond length averages each kind of bond's median. The formation energy is from the elements' crystals and molecules, whose runs had their own cutoff and k-meshes, with no correction. The electrons' responses are plain r²SCAN's. ε∞ is from our DFT code, by perturbation theory on a 3×3×3 mesh, with the cells as VASP had relaxed them. The ions' part of κ is VASP's, with Born charges from a finite field at one k-point. The spectrum is VASP's, of independent electrons on a 3×3×3 mesh, with the empty bands raised by HSE06's shift. Tauc's line is fitted where α is 30,000 to 200,000 per cm, and no gap is given where it ends well below the cells' lowest transitions. The index is at 633 nm, from our DFT code's ε∞, with that spectrum's dispersion.", "check_against_measurements": {"summary": "Against measurements on dense films and bulk glasses of oxides and oxynitrides, this method's mean error, and its root-mean-square error in a change, were: density 1% low and 5% (45 cases); Young's modulus 18% low and 21% (29 cases); index 1% high and 3% (34 cases); dielectric constant κ 3% low and 37% (76 cases); Tauc gap 13% low and 23% (31 cases, and 1 with no value). Over amorphous materials of all sorts, they were 1% high and 2% for 50 bond lengths, and 1% high and 13% for 53 coordination numbers. No formation energy or thermal conductivity was compared. Those cases had ε∞ from VASP's finite field at one k-point, so the index and κ with our DFT code's ε∞ haven't been compared with measurements.", "properties": {"density": {"bar": "met", "least_change_taken_as_resolved": "12%"}, "Young's modulus": {"bar": "missed, with an error in a change of 21% (23% among films), against a bar of 11% and 64% for predicting no change", "least_change_taken_as_resolved": "26%"}, "refractive index": {"bar": "missed, with an error in a change of 4.1% among films, against a bar of 3.5% and 19% for predicting no change", "least_change_taken_as_resolved": "7%"}, "dielectric constant κ": {"bar": "missed, with an error in a change of 37% (45% among films), against a bar of 15% and 90% for predicting no change", "least_change_taken_as_resolved": "57%"}, "mean bond length": {"bar": "missed, with an error in a change of 2.7% among films, against a bar of 2% and 22% for predicting no change", "least_change_taken_as_resolved": "4%"}, "mean coordination number": {"bar": "missed, with an error in a change of 13% (15% among films), against a bar of 10% and 69% for predicting no change", "least_change_taken_as_resolved": "17%"}}}, "atoms_in_the_cell": {"Al": 10, "In": 14, "O": 57, "Zn": 21}, "density_g_per_cm3": 5.529, "youngs_modulus_gpa": 112.369, "mean_coordination": 4.8, "mean_bond_length_angstrom": 2.011, "formation_energy_ev_per_atom": -2.026, "static_dielectric_constant": 13.123, "refractive_index": 2.018, "bulk_modulus_gpa": 110.842, "shear_modulus_gpa": 42.211, "electronic_dielectric_constant": 3.9, "hse06_gap_between_levels_at_gamma_ev": 2.691, "failures": [], "structure_from_the_learned_potential": {"cubic_cell_side_angstrom": 10.813, "positions_angstrom": {"Al": [[7.107, 2.185, 10.628], [4.631, 5.353, 7.715], [5.349, 9.391, 3.542], [3.968, 7.716, 1.318], [0.675, 9.917, 7.56], [2.777, 5.828, 10.081], [3.982, 2.622, 0.329], [3.269, 4.697, 2.209], [0.874, 6.645, 1.104], [7.448, 3.706, 2.668]], "In": [[6.174, 9.525, 0.27], [3.339, 10.737, 5.785], [0.539, 0.257, 4.282], [3.857, 9.226, 8.671], [10.266, 5.189, 6.724], [9.7, 1.385, 1.696], [0.953, 1.241, 10.259], [6.32, 6.514, 2.524], [9.998, 4.343, 10.032], [8.828, 7.149, 0.438], [3.219, 10.694, 1.67], [8.674, 10.363, 9.214], [0.997, 6.444, 4.123], [6.143, 8.774, 6.227]], "O": [[5.271, 10.447, 4.924], [8.222, 7.548, 2.413], [6.021, 9.273, 8.276], [6.588, 10.046, 2.417], [7.833, 0.984, 7.65], [3.41, 6.433, 8.528], [3.492, 4.003, 4.023], [2.982, 2.983, 1.763], [2.835, 2.052, 9.92], [0.725, 0.681, 8.303], [9.873, 10.393, 2.874], [4.745, 1.135, 1.238], [2.53, 6.361, 5.459], [10.537, 3.54, 8.062], [7.116, 5.181, 3.907], [5.665, 7.506, 0.809], [9.737, 9.542, 7.567], [0.65, 4.332, 5.211], [10.766, 2.834, 0.478], [6.921, 4.823, 1.342], [1.263, 9.928, 5.889], [1.33, 0.037, 1.099], [9.192, 3.831, 3.075], [5.772, 7.831, 4.257], [8.505, 4.097, 6.288], [4.164, 0.454, 7.774], [4.079, 9.383, 10.766], [8.105, 9.432, 5.241], [9.06, 6.144, 9.386], [10.746, 7.996, 0.119], [3.641, 3.938, 7.443], [9.838, 0.233, 10.742], [4.149, 6.246, 2.614], [6.004, 5.595, 8.79], [10.086, 1.387, 5.635], [8.268, 3.097, 9.697], [5.267, 5.468, 6.011], [6.363, 2.702, 3.693], [1.576, 5.291, 2.324], [0.401, 2.128, 3.187], [1.019, 5.598, 10.131], [0.784, 7.789, 2.558], [7.702, 2.128, 1.526], [2.331, 1.937, 6.113], [3.939, 8.972, 2.589], [9.835, 6.603, 4.886], [7.573, 7.221, 6.794], [10.058, 5.658, 1.328], [5.552, 2.909, 10.34], [3.8, 4.75, 0.264], [3.896, 8.66, 6.565], [6.896, 0.472, 10.115], [2.626, 0.407, 3.75], [2.571, 7.139, 0.474], [7.828, 8.582, 10.095], [1.747, 8.84, 8.466], [0.204, 7.017, 7.27]], "Zn": [[2.492, 2.331, 3.523], [7.343, 7.005, 8.716], [6.119, 1.188, 2.599], [8.475, 2.884, 7.797], [9.314, 8.016, 6.246], [8.707, 0.162, 6.149], [6.032, 0.482, 8.209], [0.247, 3.891, 2.111], [2.275, 7.412, 7.068], [8.309, 9.273, 3.321], [0.602, 2.125, 7.009], [7.271, 5.545, 5.856], [0.233, 7.303, 9.157], [5.325, 3.945, 4.669], [9.084, 5.884, 3.237], [5.84, 4.859, 10.539], [9.954, 3.09, 4.681], [3.283, 2.176, 8.039], [4.23, 6.684, 4.706], [0.184, 9.363, 1.485], [2.541, 4.063, 5.81]]}}, "structure_relaxed_by_dft": {"cubic_cell_side_angstrom": 10.773, "positions_angstrom": {"Al": [[7.079, 2.179, 10.584], [4.615, 5.36, 7.691], [5.326, 9.357, 3.533], [3.951, 7.715, 1.284], [0.666, 9.885, 7.533], [2.766, 5.803, 10.037], [3.973, 2.62, 0.32], [3.261, 4.677, 2.205], [0.869, 6.616, 1.099], [7.415, 3.677, 2.659]], "In": [[6.149, 9.496, 0.263], [3.333, 10.687, 5.765], [0.543, 0.249, 4.257], [3.842, 9.144, 8.647], [10.219, 5.18, 6.711], [9.659, 1.386, 1.701], [0.937, 1.238, 10.22], [6.287, 6.491, 2.511], [9.964, 4.327, 9.998], [8.781, 7.105, 0.428], [3.207, 10.677, 1.667], [8.641, 10.333, 9.174], [0.984, 6.405, 4.11], [6.133, 8.741, 6.205]], "O": [[5.263, 10.418, 4.91], [8.186, 7.506, 2.398], [5.998, 9.214, 8.262], [6.564, 9.993, 2.401], [7.79, 0.973, 7.613], [3.417, 6.465, 8.51], [3.485, 4.013, 4.021], [3.004, 2.953, 1.779], [2.821, 2.024, 9.892], [0.7, 0.692, 8.266], [9.824, 10.358, 2.873], [4.754, 1.117, 1.2], [2.517, 6.325, 5.443], [10.52, 3.538, 8.034], [7.063, 5.143, 3.893], [5.65, 7.467, 0.781], [9.696, 9.506, 7.539], [0.642, 4.327, 5.192], [10.727, 2.822, 0.48], [6.907, 4.804, 1.332], [1.259, 9.877, 5.866], [1.319, 0.035, 1.096], [9.153, 3.805, 3.062], [5.763, 7.799, 4.239], [8.487, 4.057, 6.238], [4.133, 0.431, 7.754], [4.049, 9.324, 10.741], [8.065, 9.391, 5.221], [9.032, 6.119, 9.325], [10.697, 7.955, 0.119], [3.594, 3.959, 7.472], [9.792, 0.223, 10.715], [4.133, 6.229, 2.594], [5.991, 5.591, 8.756], [10.056, 1.378, 5.615], [8.251, 3.075, 9.655], [5.246, 5.457, 6.0], [6.338, 2.672, 3.693], [1.571, 5.271, 2.31], [0.41, 2.111, 3.18], [1.015, 5.567, 10.076], [0.774, 7.76, 2.559], [7.665, 2.122, 1.52], [2.347, 1.939, 6.073], [3.921, 8.94, 2.583], [9.781, 6.573, 4.865], [7.548, 7.197, 6.764], [10.021, 5.624, 1.311], [5.532, 2.907, 10.275], [3.779, 4.715, 0.26], [3.892, 8.613, 6.52], [6.872, 0.471, 10.076], [2.629, 0.394, 3.742], [2.552, 7.102, 0.474], [7.81, 8.557, 10.059], [1.732, 8.817, 8.447], [0.205, 7.004, 7.225]], "Zn": [[2.497, 2.331, 3.559], [7.303, 7.024, 8.687], [6.095, 1.169, 2.593], [8.452, 2.856, 7.758], [9.283, 7.995, 6.211], [8.684, 0.155, 6.124], [5.991, 0.488, 8.187], [0.261, 3.86, 2.118], [2.245, 7.404, 7.023], [8.284, 9.225, 3.307], [0.612, 2.134, 6.968], [7.257, 5.526, 5.828], [0.227, 7.284, 9.114], [5.32, 3.948, 4.648], [9.051, 5.855, 3.213], [5.826, 4.855, 10.497], [9.884, 3.084, 4.685], [3.272, 2.169, 8.015], [4.206, 6.67, 4.677], [0.166, 9.328, 1.47], [2.535, 4.088, 5.807]]}}, "run_times": ["r²SCAN response to a field in our DFT code, 4 runs (100 to 102 atoms): 24 to 30 s each on one H100."]}